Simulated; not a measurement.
{"formula": "Mg3RhPd2Ga3", "space_group": "P-62m", "property": "relaxed structure and formation energy", "method": {"name": "r²SCAN", "program": "dft", "known_error": "On alloys and other crystals with few anions or none in our tests, it missed measured formation enthalpies by 0.05 eV per atom and volumes by 1.5% on average. Its competing phases and elements may have used any of our builds. Put on one zero, their energies agreed within 0.13 meV per atom in nine of ten, but about one magnetic run in fifty ended in another state."}, "notes": ["A learned potential took the relaxation's first steps, and DFT finished it. No distortion of lower symmetry was looked for, except any that an order of spins or orbitals brings, so the crystal may be unstable against one.", "The hull is built from a list of measured and predicted phases of these elements, in the same method. Most of those were relaxed by a learned potential and then loosely by DFT, which in a few left the potential's cell as it was.", "In our tests the cohesive energies of 22 transition metals missed by 0.4 eV per atom on average, and a compound carries its elements' errors in proportion.", "The states at the Fermi level are averaged over about 0.1 eV.", "Our list of phases has no other structure of this formula, so none was compared."], "structure": {"cell": {"a": 7.289, "c": 3.134}, "sites": [["Mg", "3f", 0.3853, 0, 0], ["Rh", "1a", 0, 0, 0], ["Pd", "2d", "1/3", "2/3", 0.5], ["Ga", "3g", 0.7201, 0, 0.5]], "relaxed_in": "r²SCAN", "before_relaxation": {"source": "a calculated one from the Alexandria database", "space_group": "P-62m", "cell": {"a": 7.386, "c": 3.132}, "sites": [["Mg", "3f", 0.3843, 0, 0], ["Rh", "1a", 0, 0, 0], ["Pd", "2d", "1/3", "2/3", 0.5], ["Ga", "3g", 0.7185, 0, 0.5]]}}, "values": {"formation_energy_eV_per_atom": -0.579, "energy_above_hull_meV_per_atom": 34, "cohesive_energy_eV_per_atom": 3.61, "band_gap_eV": 0.0, "states_at_fermi_level_per_eV_per_atom": 0.36, "unenhanced_sommerfeld_coefficient_mJ_per_K2_per_mol_of_atoms": 0.84, "density_g_per_cm3": 6.88, "volume_Å3_per_atom": 16.02, "magnetic_order": "none", "dimensions_of_bonding": 3, "is_polar": false, "nearest_neighbours_Å": {"Rh–Ga": 2.57, "Pd–Ga": 2.65, "Mg–Pd": 2.75}, "neighbours": {"Mg": "4 Pd at 2.75 Å, 1 Rh at 2.81 Å, 6 Ga (2 at 2.90 and 4 at 2.96 Å) and 2 Mg at 3.13 Å", "Rh": "6 Ga at 2.57 Å, 3 Mg at 2.81 Å and 2 Rh at 3.13 Å", "Pd": "3 Ga at 2.65 Å, 6 Mg at 2.75 Å and 2 Pd at 3.13 Å", "Ga": "2 Rh at 2.57 Å, 2 Pd at 2.65 Å, 6 Mg (2 at 2.90 and 4 at 2.96 Å) and 2 Ga at 3.13 Å"}, "lowest_mixture_of_other_formulas": [{"formula": "MgRhGa2", "space_group": "P2_1/c", "share_of_atoms": 0.444, "formation_energy_eV_per_atom": -0.572, "structure_is_by_analogy": true}, {"formula": "Mg3Pd4Ga", "space_group": "I4/mmm", "share_of_atoms": 0.222, "formation_energy_eV_per_atom": -0.717, "structure_is_from": "Alexandria"}, {"formula": "Mg3Pd2Ga", "space_group": "Fd-3m", "share_of_atoms": 0.167, "formation_energy_eV_per_atom": -0.602, "structure_is_by_analogy": true}, {"formula": "MgPdGa", "space_group": "Pnma", "share_of_atoms": 0.167, "formation_energy_eV_per_atom": -0.594, "structure_is_by_analogy": true}], "energy_above_that_mixture_meV_per_atom": 34}, "notes_on_the_results": {"notes": ["The formation energy is relative to hcp Mg, fcc Rh, fcc Pd (ferromagnetic in r²SCAN, unlike the real metal; the moments lower that metal by about 10 meV per Pd atom) and α-Ga.", "No lower state came from starting with parallel or opposed spins."]}, "run_times": {"relaxation_and_ground_state": ["The learned potential PET-MAD, first guess at the structure, which DFT may not use (9 atoms): 11 s on 4 vCPUs (AMD EPYC).", "r²SCAN single point, 10 runs: from 10 s (9 atoms, 275 k-points, light settings) to 32 s (18 atoms, 150 k-points, spin-polarised, light settings) on 4 vCPUs (AMD EPYC), summing to 2.8 min.", "r²SCAN single point, 2 runs (18 atoms, spin-polarised, light settings): 29 s (198 k-points) and 30 s (216 k-points) on 16 vCPUs (AMD EPYC).", "r²SCAN relaxation (9 atoms, 300 k-points, 7 steps): 28 s on 4 vCPUs (AMD EPYC).", "r²SCAN relaxation (9 atoms, 784 k-points, 5 steps): 11 s on 16 vCPUs (AMD EPYC).", "r²SCAN single point with band energies (9 atoms, 468 k-points, bands at 152 k-points): 12 s on 16 vCPUs (AMD EPYC).", "Together these used 36 vCPU-minutes."]}}